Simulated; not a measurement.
{"what": "Modifying a surface, as before an etch: O replaced by 2 F, on bare hexagonal La₂O₃(0001)", "coverage": "2 exchanges in the cell, which is 1.7 per nm², or 2/9 for each (1×1) cell of the unreconstructed face", "series": "The coverage changes, through 1, 2, 4, 7 and 9 in the cell.", "method": "Plane-wave PAW DFT in our DFT code, with a smooth cutoff centred on 570 eV, a Γ-centred 2×2 mesh, a dipole correction, and Gaussian smearing of 0.02 eV, extrapolated to zero. Slabs and gases were relaxed in r²SCAN+rVV10. RPBE, rev-vdW-DF2 and HSE06 are single points on the r²SCAN+rVV10 structures and lattice, and of those only rev-vdW-DF2 has dispersion. The cell keeps the untreated lattice, so a modified layer can be strained. Energies have no zero-point, thermal or spin–orbit terms, and none is a barrier. Each slab's energy had a search for lower electronic states, spin-polarised ones included (a lighter one in HSE06). Each gas is the lowest of a few shapes, in each functional's own lowest spin, which needn't be the measured ground state.", "starting_surface": "La₃₆O₅₄, over 120.3 Å². The slab was cut from the bulk crystal, with 2 layers of five planes, of which the lowest is held. Its back is bare and relaxed.", "search": "Basin hopping with short anneals, on the learned potentials PET-MAD-XS and PET-MAD-S (1.6), which have no spin, tried 5,066 structures, with the added atoms on the surface, in its bonds and beneath it. The lowest structures at a neighbouring coverage (after a further search) and with other added elements were also tried here, first on a learned potential. The surface's own atoms could move, but none was added or lost beyond the exchange, which fixes only the net composition. A structure didn't count if a molecule had come off, if two like added atoms had bonded, if one lay among the held atoms, or if it stood over 6 Å above the starting top. DFT calculated 16 of them and relaxed 15, with PET-MAD-S choosing the optimiser's steps. The lowest in this cell needn't be the real surface's form, nor one that it can reach.", "known_errors": "This surface's values haven't been checked against measurements. On elemental metals, r²SCAN+rVV10 overbound 14 measured adatoms by a mean 12% of their bonds (0.41 eV), and RPBE erred by 5%. Against nine measured enthalpies of reactions among main-group gases, the bare electronic energies were off by a mean 2% (0.16 eV) in r²SCAN+rVV10, 8% in RPBE, 5% in rev-vdW-DF2 and 2% in HSE06. Against four of tungsten's fluorides, which also lack spin–orbit coupling, r²SCAN+rVV10 overbound by a mean 7% (0.9 eV). Removal energies haven't been checked against measurements, and aren't etch rates. They can jump by several eV between coverages, with how well the hole heals. Of about 1,600 whose remaining atoms another calculation also reached, a fifth were over 10% lower with the rest in its lowest known form. RPBE's removal energies can be far below the others'. In one test each on Si, TiN and HfO₂, relaxing the slabs in RPBE at its own volume raised them by 1, 5 and 19% (up to 0.65 eV), which closed under a fifth of that difference. A second search, twice as hard and from another seed, ended over 0.05 eV a cell above or below the first in 3 of 78 plain overlayers, and in 33 of 76 rebuilt layers. Those 33 differed by a median 3% of the mean reaction energy (0.04 eV), and four by over 10%. On the same structures and one k-point, VASP differed from our DFT code by a mean 0.7% in both 173 reaction energies (0.01 eV) and 100 removal energies (0.03 eV). Lower structures can still have been missed. A rebuilt layer's shift of levels depends on the structure that its search ended in, which all the methods share. In 76 such layers a second search moved it by a mean 22% (0.24 eV) in r²SCAN+rVV10, and by up to 2 eV, with a change of sign. It moved 78 plain overlayers' shifts by a mean 4%, and seven of those by 0.05 to 0.5 eV.", "lowest_structure_in_r²SCAN+rVV10": "Back bonds broken in the cell, besides those of the atoms that were exchanged: 0. Added atoms that lie beneath a neighbour: 1. New bonds among the surface's own atoms: 1 La–O. A structure with no broken back bond, and no added atom beneath a neighbour, is within 0.01 eV for each added atom, which is too near to rank.", "reaction_energies_eV (negative is downhill)": [{"reaction": "O(surface) + 2 HF(g) → 2 F(surface) + H₂O(g)", "mean_from_the_starting_surface": {"r²SCAN+rVV10": -2.67, "RPBE": -2.12, "rev-vdW-DF2": -2.39, "HSE06": -2.5}, "methods_on_its_sign": "they agree", "mean_from_1_to_2_in_the_cell": {"r²SCAN+rVV10": -2.88, "RPBE": -2.35, "rev-vdW-DF2": -2.59, "HSE06": -2.7}}, {"reaction": "O(surface) + F₂(g) → 2 F(surface) + 1/2 O₂(g)", "mean_from_the_starting_surface": {"r²SCAN+rVV10": -5.81, "RPBE": -5.16, "rev-vdW-DF2": -5.39, "HSE06": -5.7}, "methods_on_its_sign": "they agree"}], "taking_off_an_atom": {"about": "The energy to take one atom of the surface into the gas, alone or with ligands from within 5 Å. PET-MAD-S ranked up to 12 unlike atoms that have enough within that reach, mostly with only their own and the nearest others, and DFT relaxed what the easiest of those left behind. That had no further search, so each value is an upper bound on its reaction's energy in this cell. A lone atom was taken from a modified site. Bonds and moves are net changes, since a like atom can drop into the hole. Only these products were tried.", "from_this_surface": [{"leaves_as": "LaF₃(g)", "its_unpaired_electrons_in_r²SCAN+rVV10": 0, "energy_eV": {"r²SCAN+rVV10": 6.59, "RPBE": 3.86, "rev-vdW-DF2": 5.84, "HSE06": 5.34}, "methods_on_the_sign": "they agree", "bonds_cut": {"La–O": 4, "La–F": 4}, "its_ligands": "It had 3 of its 3 ligands already.", "atoms_tried": 3, "largest_move_of_the_rest_Å": 0.53}]}, "the_modified_layer": {"about": "All in r²SCAN+rVV10, as means over each group. For the surface's own atoms, two numbers are the values before and after the modification. Bonds are judged by distance. A back bond joins two of the starting surface's atoms, other than H and terminal groups, and counts as broken once it's 25% longer or another atom has gone into it. ICOHP (more negative for a stronger covalent bond, and not a bond energy) and the bond order ICOBI come from our DFT code's own, still provisional projection, and compare only between bonds of the same elements. Bader's charges are left out where their basins are in doubt. Löwdin's depend on the projection, and show only trends.", "added_atoms": [{"atoms": "2 F, bonded to 2 La", "height_over_those_Å": 1.31, "Bader_charge_e": -0.81, "Löwdin_charge_e": -0.47, "F–La": {"length_Å": 2.411, "range_Å": [2.37, 2.45], "ICOHP_eV": -3.21, "ICOBI": 0.38}}, {"atoms": "1 F, bonded to 3 La", "height_over_those_Å": 0.71, "Bader_charge_e": -0.83, "Löwdin_charge_e": -0.46, "F–La": {"length_Å": 2.501, "range_Å": [2.42, 2.55], "ICOHP_eV": -2.61, "ICOBI": 0.29}}, {"atoms": "1 F, bonded to 3 La, with at least one of those over 0.6 Å above it", "height_over_those_Å": 0.39, "Bader_charge_e": -0.85, "Löwdin_charge_e": -0.46, "F–La": {"length_Å": 2.572, "ICOHP_eV": -2.04, "ICOBI": 0.22}}], "lowest_and_highest_added_atom_over_the_starting_top_Å": [-2.19, 0.85], "mean_distance_to_the_nearest_like_added_atom_Å": {"F": 3.4}, "the_surface's_atoms": [{"atoms": "7 La, bonded to 1 F of the added atoms", "rise_Å": 0.05, "Bader_charge_e": [2.09, 2.11], "change_of_Löwdin_charge_e": 0.03, "back_bonds_an_atom": {"before": 6.3, "kept": 5.3, "lost_in_the_exchange": 1.0}, "kept_back_bonds": {"to": "O", "length_Å": [2.515, 2.495], "ICOHP_eV": [-3.28, -3.42], "ICOBI": [0.489, 0.507]}}, {"atoms": "1 La, bonded to 3 F of the added atoms", "rise_Å": 0.18, "Bader_charge_e": [2.09, 2.2], "change_of_Löwdin_charge_e": 0.15, "back_bonds_an_atom": {"before": 6.0, "kept": 5.0, "lost_in_the_exchange": 1.0}, "kept_back_bonds": {"to": "O", "length_Å": [2.572, 2.72], "ICOHP_eV": [-2.98, -2.28], "ICOBI": [0.461, 0.352]}}], "broken_back_bonds_in_the_cell": 0}, "levels_eV": {"about": "The edges are the highest filled and lowest empty levels on the mesh, from the vacuum over the top face. The whole slab's are often states of its untreated back, so the upper half's take only levels with a third or more of their weight above about the starting slab's middle, and can jump by 1 eV or more as a level crosses that share. They are a thin slab's, which may be surface states, and aren't the bulk's ionisation energy or electron affinity.", "edges": {"r²SCAN+rVV10": {"before": {"whole_slab": [-5.77, -1.34], "upper_half": [-5.77, -1.35]}, "after": {"whole_slab": [-5.92, -1.6], "upper_half": [-5.92, -1.6]}}, "HSE06": {"before": {"whole_slab": [-6.39, -1.05], "upper_half": [-6.39, -1.05]}, "after": {"whole_slab": [-6.55, -1.28], "upper_half": [-6.55, -1.17]}}}, "rise_of_the_vacuum_level_over_the_held_atoms'_potential": {"r²SCAN+rVV10": 0.22, "RPBE": 0.22, "rev-vdW-DF2": 0.21, "HSE06": 0.24}}, "other_structures": {"others_that_r²SCAN+rVV10_relaxed_to_within_0.01_to_0.2_eV_a_cell": 6, "some_with_other_sites_or_bonds (which needn't be the next lowest)": [{"r²SCAN+rVV10_energy_above_this_one_eV_a_cell": 0.0, "added_atoms": "4 F bonded to 3 La. Broken bonds of the surface's own: 0. New ones: 2."}]}, "structure": {"about": "Relaxed in r²SCAN+rVV10, in Cartesian Å, and without its 45 deepest atoms.", "cell": [[11.786, 0.0, 0.0], [-5.893, 10.207, 0.0], [0.0, 0.0, 30.0]], "added": ["F 7.47 6.59 13.13", "F 4.22 6.54 13.12", "F -3.94 9.19 12.46", "F 5.88 2.98 10.09"], "others": ["O 0.04 9.01 12.37", "O -1.81 5.61 12.34", "O 7.81 2.30 12.32", "O 3.97 2.29 12.31", "O 0.01 2.26 12.30", "O 4.00 9.18 12.24", "O 1.82 5.62 12.14", "La 5.83 7.75 11.85", "La 2.09 7.90 11.84", "La 7.98 4.59 11.81", "La 5.90 1.02 11.78", "La -1.92 7.82 11.77", "La 3.81 4.57 11.75", "La 9.81 1.18 11.69", "La 1.97 1.25 11.63", "La -0.03 4.47 11.54", "O 5.89 5.44 11.17", "O -2.00 10.20 10.23", "O 9.76 3.39 10.22", "O 2.01 3.28 10.22", "O -3.64 7.01 10.20", "O 7.83 0.04 10.18", "O 0.13 0.07 10.16", "O 3.70 6.97 10.15", "O -0.14 6.86 10.13", "La 3.91 9.06 8.73", "La 5.88 5.71 8.73", "La -3.92 9.06 8.72", "La -0.01 9.05 8.70", "La 1.96 5.73 8.70", "La -1.97 5.73 8.68", "La 7.88 2.22 8.67", "La 0.01 2.23 8.66", "La 3.90 2.21 8.65", "O 3.94 4.53 8.12", "O 7.81 4.53 8.11", "O 0.01 4.53 8.09", "O 5.88 7.93 8.07", "O 9.83 1.13 8.03", "O 5.89 1.12 8.00", "O 1.95 7.95 7.99", "O 1.97 1.14 7.99", "O -1.95 7.96 7.96"]}, "run_times": ["r²SCAN+rVV10 relaxation of the starting surface in our DFT code, with other functionals' single points (90 atoms): 2,592 s on 16 vCPUs (Intel Xeon).", "r²SCAN+rVV10 relaxations of a gas in our DFT code, with other functionals' single points, 5 runs (2 to 4 atoms): 143 to 1,851 s each on 8 vCPUs (AMD EPYC, Intel Xeon).", "relaxations with the treatment undone, on the learned potential PET-MAD-S (1.6): 156 s on 16 vCPUs (AMD EPYC 9755).", "HSE06 single points in our DFT code, from r²SCAN+rVV10's states, 2 runs (90 to 92 atoms): 48 to 70 s each on one H100.", "basin hopping on the learned potentials PET-MAD-XS and PET-MAD-S (1.6), 3 runs (92 atoms): 691 to 926 s each on 16 vCPUs (AMD EPYC, Intel Xeon).", "r²SCAN+rVV10 relaxations of a coverage's candidates in our DFT code, with other functionals' single points (92 atoms): 5,155 s on 16 vCPUs (Intel Xeon).", "relaxations with a learned potential, and not DFT, 2 runs (92 atoms): 2 to 3 s each on one shared H100.", "r²SCAN+rVV10 relaxations of the surfaces that products leave behind, in our DFT code, with other functionals' single points (88 atoms): 736 s on 16 vCPUs (Intel Xeon)."]}